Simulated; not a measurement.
{"molecule": "CoCp(CO)(PH3)", "what": "The cross section and rate for the ionisation of carbonyl(cyclopentadienyl)(phosphine)cobalt by electrons, with its polarisability, in the gas", "formula": "C6H8CoOP", "ligands": {"Cp": "cyclopentadienyl", "CO": "carbonyl", "PH3": "phosphine"}, "about": "Each species is calculated as one molecule in vacuum, in its lowest form found. Molecules are chosen to fill series, and some have never been made.", "series": ["The ions of MCp(CO)(PH3), in the gas", "The ions of CoCp(CO)L (L neutral), in the gas"], "method": {"structure": "The lowest form found of the neutral, a singlet, from starts that the learned potential OrbMol-v2 proposed. It was relaxed in ωB97X-D3(BJ), in PySCF.", "cross_section": "The binary-encounter-Bethe (BEB) model of Kim and Rudd (Phys. Rev. A 50, 3954), a formula with no fitted constant, on the binding and kinetic energies of Hartree–Fock orbitals from PySCF 2.15.1. Those are in def2-TZVP. The level with the largest share (66%) of the orbital that ωB97X-D3(BJ)'s ion lacks is moved to ωB97M-V's vertical ionisation energy, as is any that lies above that, and the others keep Hartree–Fock's energies, which are often too deep. The rates depend strongly on those levels, so they're rougher than the peak. It's the total over all the ions that a collision gives, but leaves out excitation followed by autoionisation. Orbitals of like energies are listed together. Atoms beyond Ne have that basis uncontracted, and SBKJC core potentials, after Huo and Kim (Chem. Phys. Lett. 319, 576). Ionisation from those cores is left out.", "on_G₀W₀'s_levels": "The same sum, on ωB97X-D3(BJ)'s orbitals in that basis, with their binding energies from PySCF's G₀W₀ (density-fitted, by analytic continuation), and with no level moved. Each estimates a band of the photoelectron spectrum, without spin–orbit coupling, though beyond about 20 eV a real band often breaks up into satellites. Levels that DFT puts deeper than 40 eV only keep DFT's energies, and are marked so. A level's make-up is Löwdin's, in the free atoms' orbitals.", "dipole_and_polarisability": "ωB97M-V without its VV10 term, in PySCF, with all electrons in x2c-TZVPPall and diffuse functions. The polarisability is the electronic part alone, from the dipole in small static fields."}, "checks_against_measurements": ["On 1 measured peak cross section of a transition metal's compound, BEB on Hartree–Fock's levels is off by 0.30 Å² (2.0%), but that is too few to judge. BEB on G₀W₀'s levels is off by 9.7%.", "The rates, and the cross sections away from the peak, aren't checked.", "On 23 measured first photoelectron bands of transition metals' compounds (mostly closed shells), G₀W₀ is off by a mean of 0.25 eV (2.6%) and at most 0.7 eV, which passes the limit of 5% that was set beforehand. Their deeper levels aren't checked.", "On 16 measured polarisabilities (of hydrides, halides, three metallocenes and OsO4), ωB97M-V is off by a mean of 0.31 Å³ (3.6%), which passes the limit of 6% that was set beforehand, as do its trends. It had no case like this one, so this counts as unchecked."], "doubts": ["Some of these results are doubtful; see the notes after them."], "vertical_ionisation_energy_eV": {"ωB97M-V": 6.56, "PBE0-D3(BJ)": 6.56, "r²SCAN-D4": 6.74, "B2GP-PLYP-D3(BJ)": 7.64}, "Hartree–Fock_orbitals_[binding_eV,kinetic_eV,electrons]": [[7.6, 62.9, 2, "moved to the ionisation energy"], [9.1, 38.0, 2], [10.7, 159.9, 2], [10.9, 135.2, 2], [11.7, 174.7, 2], [12.3, 56.3, 2], [13.2, 154.8, 2], [14.1, 38.6, 4], [14.3, 48.7, 2], [14.8, 34.9, 2], [15.1, 23.5, 4], [15.3, 38.9, 2], [16.9, 55.0, 4], [17.6, 52.1, 2], [19.3, 32.0, 2], [20.0, 36.7, 4], [21.4, 67.3, 2], [24.1, 11.4, 2], [26.0, 41.6, 4], [31.8, 38.5, 2], [40.3, 77.1, 2], [79.1, 114.5, 6], [122.2, 60.4, 2], [306.1, 435.9, 12], [561.4, 794.4, 2]], "BEB_cross_section_Å²": {"8 eV": 0.314, "10 eV": 0.87, "12 eV": 1.62, "15 eV": 3.07, "20 eV": 6.79, "30 eV": 13.0, "50 eV": 18.6, "70 eV": 20.2, "100 eV": 20.2, "200 eV": 16.8, "500 eV": 10.4, "1000 eV": 6.43}, "its_peak": {"eV": 83, "Å²": 20.4}, "BEB_rate_coefficient_for_Maxwellian_electrons_m³_per_s": {"kT = 2 eV": {"value": 1.1e-15, "with_the_methods'_highest_and_lowest_ionisation_energies": [6.7e-16, 1.1e-15]}, "kT = 3 eV": {"value": 5.6e-15, "with_the_methods'_highest_and_lowest_ionisation_energies": [4.3e-15, 5.6e-15]}, "kT = 5 eV": {"value": 2.8e-14, "with_the_methods'_highest_and_lowest_ionisation_energies": [2.5e-14, 2.9e-14]}, "kT = 10 eV": {"value": 1.4e-13, "with_the_methods'_highest_and_lowest_ionisation_energies": [1.3e-13, 1.4e-13]}}, "on_G₀W₀'s_levels": {"G₀W₀_levels_[binding_eV,kinetic_eV,electrons,make-up]": [[6.7, 100.2, 2, "47% C 2p, 37% Co 3d"], [6.9, 178.3, 2, "84% Co 3d"], [7.5, 179.8, 2, "87% Co 3d"], [8.7, 167.2, 2, "78% Co 3d"], [9.2, 92.0, 2, "57% C 2p, 39% Co 3d"], [9.3, 52.8, 2, "76% C 2p"], [11.4, 47.4, 2, "49% P 3p"], [13.0, 38.7, 6, "71% C 2p"], [13.8, 36.7, 2, "49% C 2p, 30% H 1s"], [14.0, 26.3, 2, "39% H 1s, 32% C 2p"], [14.1, 30.1, 4, "32% C 2p, 31% H 1s"], [14.8, 51.8, 4, "56% O 2p, 32% C 2p"], [15.0, 51.6, 2, "31% C 2p, 29% O 2p"], [17.5, 29.1, 2, "54% C 2p, 29% H 1s"], [18.0, 40.3, 4, "44% C 2p, 25% C 2s"], [18.1, 60.1, 2, "32% O 2p, 26% C 2s"], [21.4, 11.5, 2, "56% P 3s, 35% H 1s"], [22.5, 42.6, 4, "56% C 2s, 30% C 2p"], [27.0, 39.1, 2, "62% C 2s, 25% C 2p"], [33.6, 78.1, 2, "58% O 2s"], [67.4, 114.4, 4, "100% Co 3p", "DFT's"], [68.4, 114.0, 2, "99% Co 3p", "DFT's"], [105.8, 60.2, 2, "96% Co 3s", "DFT's"], [280.3, 435.4, 12, "99% C 1s", "DFT's"], [524.2, 793.7, 2, "100% O 1s", "DFT's"]], "BEB_cross_section_Å²": {"8 eV": 0.303, "10 eV": 1.08, "12 eV": 2.14, "15 eV": 4.29, "20 eV": 9.1, "30 eV": 16.4, "50 eV": 22.6, "70 eV": 24.2, "100 eV": 24.1, "200 eV": 20.0, "500 eV": 12.3, "1000 eV": 7.62}, "its_peak": {"eV": 80, "Å²": 24.4}, "BEB_rate_coefficient_for_Maxwellian_electrons_m³_per_s": {"kT = 2 eV": 1.3e-15, "kT = 3 eV": 7.3e-15, "kT = 5 eV": 3.7e-14, "kT = 10 eV": 1.7e-13}, "agreement": "Its first level, at 6.68 eV, is 2% above ωB97M-V's vertical ionisation energy. Its peak is 20% above that on Hartree–Fock's levels, and its rate at kT = 3 eV is 29% above theirs."}, "in_ωB97M-V": {"dipole_moment_D": 2.31, "mean_polarisability_Å³": 18.0}, "atoms_in_ωB97X-D3(BJ)_Å": "Co 0.000 0.000 0.000; C -1.207 -0.866 1.426; C -1.776 -1.129 0.139; C -0.791 -1.813 -0.612; C 0.359 -2.036 0.235; C 0.089 -1.479 1.503; H -1.707 -0.343 2.243; H -2.762 -0.822 -0.206; H -0.882 -2.134 -1.649; H 1.273 -2.548 -0.064; H 0.752 -1.475 2.367; C 0.973 0.495 -1.341; O 1.619 0.831 -2.233; P -0.077 1.944 0.792; H -1.328 2.589 0.937; H 0.384 2.178 2.110; H 0.605 3.008 0.167", "notes_on_the_results": {"doubts": ["The double hybrid lies 0.91 eV outside the other functionals' range for the vertical ionisation energy. Either side may be wrong, as where one determinant describes a species badly.", "In B2GP-PLYP-D3(BJ), CoCp(CO)(PH3)⁺ at the neutral's structure slid away from the electronic state that it started in."]}, "run_times": ["ωB97X-D3(BJ) relaxations of a neutral species, with its vibrations, and its single points in four functionals and with spin–orbit coupling, and its ions at that structure, its Hartree–Fock orbitals and its dipole in small fields, in PySCF (17 atoms): 1,637 s on 8 vCPUs (AMD EPYC).", "ωB97X-D3(BJ) single points of a neutral and its cation, with the neutral's Hartree–Fock orbitals and G0W0 levels, in PySCF (17 atoms): 256 s on 8 vCPUs (AMD EPYC)."]}